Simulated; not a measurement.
{"formula": "LiSrBO3", "space_group": "P2_1/c", "property": "the gap, split-off energies, and Rashba and valley splittings of an insulator", "method": {"name": "a study of the band edges with spin–orbit coupling, starting from the crystal as relaxed in r²SCAN", "program": "dft", "settings": {"functional": "r2SCAN"}, "run_in": "r²SCAN with spin–orbit coupling", "as_run": ["The DFT code calculated the crystal again in r²SCAN with spin–orbit coupling, self-consistently and with no atom moved."], "in_general": "The DFT code finds the band edges self-consistently with spin–orbit coupling, on the ground state's structure. A Rashba or other linear coefficient is half the slope at which the spins' branches part, from where time reversal joins them. In r²SCAN, split-off energies lie typically 5% under the measurements in Carrier and Wei (arXiv:cond-mat/0403409). One giant Rashba splitting matches Sakano's photoemission (arXiv:1205.3005). The gaps are too narrow. The DFT code gives the levels and spins. Our own scripts take their differences and slopes, and take the crystal field out of a split-off energy by Hopfield's model."}, "notes": ["The DFT code calculated the crystal again in r²SCAN with spin–orbit coupling, self-consistently and with no atom moved.", "The crystal has an inversion, which with time reversal keeps every level twofold, so no band's spins are split."], "values": {"band_gap_with_spin–orbit_coupling_in_r²SCAN_in_eV": 5.16, "split-off_energy_of_the_valence_edge_in_r²SCAN_in_eV": null, "spin_splitting_at_the_valence_edge_in_r²SCAN_in_meV": 0, "linear_coefficient_of_the_valence_edge's_spin_splitting_in_r²SCAN_in_eV_Å": 0, "share_of_Rashba's_pattern_in_the_valence_edge's_spins_in_r²SCAN_in_%": 0, "share_of_the_valence_edge's_spins_on_one_axis_in_r²SCAN_in_%": null, "overall_share_of_the_valence_edge's_spins_on_one_axis_in_r²SCAN_in_%": null, "split-off_energy_of_the_conduction_edge_in_r²SCAN_in_eV": null, "spin_splitting_at_the_conduction_edge_in_r²SCAN_in_meV": 0, "linear_coefficient_of_the_conduction_edge's_spin_splitting_in_r²SCAN_in_eV_Å": 0, "share_of_Rashba's_pattern_in_the_conduction_edge's_spins_in_r²SCAN_in_%": 0, "share_of_the_conduction_edge's_spins_on_one_axis_in_r²SCAN_in_%": null, "overall_share_of_the_conduction_edge's_spins_on_one_axis_in_r²SCAN_in_%": null, "valley_splitting_of_the_valence_edge_in_r²SCAN_in_meV": 0}, "structure": {"cell": {"a": 6.478, "b": 6.699, "c": 7.682, "beta": 122.64}, "sites": [["Li", "4e", 0.0915, 0.0918, 0.1937], ["Sr", "4e", 0.3347, 0.6238, 0.135], ["B", "4e", 0.2359, 0.135, 0.9256], ["O", "4e", 0.0582, 0.1123, 0.7168], ["O", "4e", 0.2574, 0.5098, 0.5621], ["O", "4e", 0.3851, 0.1997, 0.4924]], "relaxed_in": "r²SCAN", "starting_structure": "a measured one from the Crystallography Open Database"}, "notes_on_the_results": {"notes": ["Band gap with the coupling: 5.16 eV, indirect, from the zone-boundary point k = (0.5, 0, 0) to Γ, against 5.16 eV without it. Here k is in the reciprocal axes of the conventional cell.", "Without the coupling, neither edge is a threefold level that lies clear of the other bands, so no split-off energy is given."]}, "run_times": {"this_calculation": ["r²SCAN+SOC single point with band energies (24 atoms, 36 k-points, with a search for the band edges over many further k-points): 10 s on 16 vCPUs (AMD EPYC)."]}}